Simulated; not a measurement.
{"series": "Core levels of the products of the adsorption of Si2Cl6 on the bare (100) faces of group IV", "what_changes": "the crystal", "about": "These values are gathered from the members' own records, and the series may have further members that aren't given here. A pair of members is compared in the methods that have both. The methods disagree on it if two put it in opposite orders, each by more than any stated margin, and it's otherwise too close to tell if one is within that margin. Signs are counted likewise. A percentage is null where the mean size is within the margin. Agreement between methods doesn't show that they're right.", "quantities": [{"quantity": "Si 2p3/2 binding energy from the clean face's vacuum level, in eV", "methods_and_checks": ["Plane-wave PAW DFT in VASP 6.6.1, as the difference of total energies with and without a core hole, corrected on a surface for the hole's periodic images. Each functional takes the same structure, which r²SCAN+rVV10 in our DFT code relaxed, mostly from a learned potential's proposal. Each element's binding energies are tied to one measured line, so the functionals' agreement on their size shows little, and it's their changes between members that test them. The runs have a frozen core, and on our test molecules r²SCAN's 2p shifts of Al, Si, P and S were on average 6 to 7% larger than all-electron PySCF's, by up to 0.6 eV, and some metals' were off by as large a share or more. A small shift whose initial- and final-state parts nearly cancel can be off by a larger one. A member with unlike atoms of an element gives the sort that its note names. Unless the quantity names an element, that atom can be of another element from one member to the next, as the one that binds comes first. Outside metals each face has its own zero, its vacuum level, so a change of binding energy between faces includes that of their potentials, and spectra wouldn't show it as it stands. Members can differ in their site and coverage, and their own records have the known errors."], "members": [{"member": "bare Si(100), with buckled dimers (p(2×2))", "note": "2p3/2 of Si in Cl5Si2, bonded to 2 Cl and Si, and to Si of the surface; its sort is unchecked against measurements", "r²SCAN": 106.73, "HSE06": 106.83, "PBEsol": 106.6}, {"member": "bare Si₀.₅Ge₀.₅(100), with buckled dimers (p(2×2))", "note": "2p3/2 of Si in Cl5Si2, bonded to 2 Cl and Si, and to Ge of the surface; its sort is unchecked against measurements", "r²SCAN": 106.68, "HSE06": 106.76, "PBEsol": 106.54}, {"member": "bare Ge(100), with buckled dimers (p(2×2))", "note": "2p3/2 of Si in Cl5Si2, bonded to 2 Cl and Si, and to Ge of the surface; its sort is unchecked against measurements", "r²SCAN": 106.41, "HSE06": 106.5, "PBEsol": 106.29}], "agreement": {"margin": 0.1, "all methods": {"on_each_member's_sign": {"agree": 3, "disagree": 0}, "on_each_pair's_order": {"agree": 2, "disagree": 0, "too_close_to_tell": 1}}, "HSE06 against r²SCAN": {"on_each_member's_sign": {"agree": 3, "disagree": 0}, "on_each_pair's_order": {"agree": 2, "disagree": 0, "too_close_to_tell": 1}, "mean_difference": 0.09, "mean_absolute_difference_as_percent_of_the_mean_size": 0.1, "mean_absolute_difference_in_changes_between_members_as_percent_of_their_mean_size": 6.2}, "PBEsol against r²SCAN": {"on_each_member's_sign": {"agree": 3, "disagree": 0}, "on_each_pair's_order": {"agree": 2, "disagree": 0, "too_close_to_tell": 1}, "mean_difference": -0.13, "mean_absolute_difference_as_percent_of_the_mean_size": 0.1, "mean_absolute_difference_in_changes_between_members_as_percent_of_their_mean_size": 6.3}}}, {"quantity": "shift from free Si2Cl6's Si bonded to 3 Cl and Si, in eV", "methods_and_checks": ["Plane-wave PAW DFT in VASP 6.6.1, as the difference of total energies with and without a core hole, corrected on a surface for the hole's periodic images. Each functional takes the same structure, which r²SCAN+rVV10 in our DFT code relaxed, mostly from a learned potential's proposal. Each element's binding energies are tied to one measured line, so the functionals' agreement on their size shows little, and it's their changes between members that test them. The runs have a frozen core, and on our test molecules r²SCAN's 2p shifts of Al, Si, P and S were on average 6 to 7% larger than all-electron PySCF's, by up to 0.6 eV, and some metals' were off by as large a share or more. A small shift whose initial- and final-state parts nearly cancel can be off by a larger one. A member with unlike atoms of an element gives the sort that its note names. Unless the quantity names an element, that atom can be of another element from one member to the next, as the one that binds comes first. Outside metals each face has its own zero, its vacuum level, so a change of binding energy between faces includes that of their potentials, and spectra wouldn't show it as it stands. Members can differ in their site and coverage, and their own records have the known errors."], "members": [{"member": "bare Si(100), with buckled dimers (p(2×2))", "note": "2p3/2 of Si in Cl5Si2, bonded to 2 Cl and Si, and to Si of the surface; counted from free Si2Cl6's Si bonded to 3 Cl and Si; its sort is unchecked against measurements", "r²SCAN": -2.45, "HSE06": -2.47, "PBEsol": -2.45}, {"member": "bare Si₀.₅Ge₀.₅(100), with buckled dimers (p(2×2))", "note": "2p3/2 of Si in Cl5Si2, bonded to 2 Cl and Si, and to Ge of the surface; counted from free Si2Cl6's Si bonded to 3 Cl and Si; its sort is unchecked against measurements", "r²SCAN": -2.51, "HSE06": -2.54, "PBEsol": -2.51}, {"member": "bare Ge(100), with buckled dimers (p(2×2))", "note": "2p3/2 of Si in Cl5Si2, bonded to 2 Cl and Si, and to Ge of the surface; counted from free Si2Cl6's Si bonded to 3 Cl and Si; its sort is unchecked against measurements", "r²SCAN": -2.77, "HSE06": -2.8, "PBEsol": -2.76}], "agreement": {"margin": 0.1, "all methods": {"on_each_member's_sign": {"agree": 3, "disagree": 0}, "on_each_pair's_order": {"agree": 2, "disagree": 0, "too_close_to_tell": 1}}, "HSE06 against r²SCAN": {"on_each_member's_sign": {"agree": 3, "disagree": 0}, "on_each_pair's_order": {"agree": 2, "disagree": 0, "too_close_to_tell": 1}, "mean_difference": -0.0267, "mean_absolute_difference_as_percent_of_the_mean_size": 1.0, "mean_absolute_difference_in_changes_between_members_as_percent_of_their_mean_size": 3.1}, "PBEsol against r²SCAN": {"on_each_member's_sign": {"agree": 3, "disagree": 0}, "on_each_pair's_order": {"agree": 2, "disagree": 0, "too_close_to_tell": 1}, "mean_difference": 0.00333, "mean_absolute_difference_as_percent_of_the_mean_size": 0.1, "mean_absolute_difference_in_changes_between_members_as_percent_of_their_mean_size": 3.1}}}, {"quantity": "Cl 2p3/2 binding energy from the clean face's vacuum level, in eV", "methods_and_checks": ["Plane-wave PAW DFT in VASP 6.6.1, as the difference of total energies with and without a core hole, corrected on a surface for the hole's periodic images. Each functional takes the same structure, which r²SCAN+rVV10 in our DFT code relaxed, mostly from a learned potential's proposal. Each element's binding energies are tied to one measured line, so the functionals' agreement on their size shows little, and it's their changes between members that test them. The runs have a frozen core, and on our test molecules r²SCAN's 2p shifts of Al, Si, P and S were on average 6 to 7% larger than all-electron PySCF's, by up to 0.6 eV, and some metals' were off by as large a share or more. A small shift whose initial- and final-state parts nearly cancel can be off by a larger one. A member with unlike atoms of an element gives the sort that its note names. Unless the quantity names an element, that atom can be of another element from one member to the next, as the one that binds comes first. Outside metals each face has its own zero, its vacuum level, so a change of binding energy between faces includes that of their potentials, and spectra wouldn't show it as it stands. Members can differ in their site and coverage, and their own records have the known errors."], "members": [{"member": "bare Si(100), with buckled dimers (p(2×2))", "note": "2p3/2 of Cl, bonded to Si of the surface; its sort is unchecked against measurements", "r²SCAN": 204.03, "HSE06": 203.97, "PBEsol": 203.95}, {"member": "bare Si₀.₅Ge₀.₅(100), with buckled dimers (p(2×2))", "note": "2p3/2 of Cl, bonded to Si of the surface; its sort is unchecked against measurements", "r²SCAN": 203.92, "HSE06": 203.85, "PBEsol": 203.84}, {"member": "bare Ge(100), with buckled dimers (p(2×2))", "note": "2p3/2 of Cl, bonded to Ge of the surface; its sort is unchecked against measurements", "r²SCAN": 203.11, "HSE06": 203.06, "PBEsol": 203.07}], "agreement": {"margin": 0.1, "all methods": {"on_each_member's_sign": {"agree": 3, "disagree": 0}, "on_each_pair's_order": {"agree": 3, "disagree": 0}}, "HSE06 against r²SCAN": {"on_each_member's_sign": {"agree": 3, "disagree": 0}, "on_each_pair's_order": {"agree": 3, "disagree": 0}, "mean_difference": -0.06, "mean_absolute_difference_as_percent_of_the_mean_size": 0.0, "mean_absolute_difference_in_changes_between_members_as_percent_of_their_mean_size": 2.2}, "PBEsol against r²SCAN": {"on_each_member's_sign": {"agree": 3, "disagree": 0}, "on_each_pair's_order": {"agree": 3, "disagree": 0}, "mean_difference": -0.0667, "mean_absolute_difference_as_percent_of_the_mean_size": 0.0, "mean_absolute_difference_in_changes_between_members_as_percent_of_their_mean_size": 4.3}}}, {"quantity": "shift from free Si2Cl6's Cl bonded to Si, in eV", "methods_and_checks": ["Plane-wave PAW DFT in VASP 6.6.1, as the difference of total energies with and without a core hole, corrected on a surface for the hole's periodic images. Each functional takes the same structure, which r²SCAN+rVV10 in our DFT code relaxed, mostly from a learned potential's proposal. Each element's binding energies are tied to one measured line, so the functionals' agreement on their size shows little, and it's their changes between members that test them. The runs have a frozen core, and on our test molecules r²SCAN's 2p shifts of Al, Si, P and S were on average 6 to 7% larger than all-electron PySCF's, by up to 0.6 eV, and some metals' were off by as large a share or more. A small shift whose initial- and final-state parts nearly cancel can be off by a larger one. A member with unlike atoms of an element gives the sort that its note names. Unless the quantity names an element, that atom can be of another element from one member to the next, as the one that binds comes first. Outside metals each face has its own zero, its vacuum level, so a change of binding energy between faces includes that of their potentials, and spectra wouldn't show it as it stands. Members can differ in their site and coverage, and their own records have the known errors."], "members": [{"member": "bare Si(100), with buckled dimers (p(2×2))", "note": "2p3/2 of Cl, bonded to Si of the surface; counted from free Si2Cl6's Cl bonded to Si; its sort is unchecked against measurements", "r²SCAN": -2.43, "HSE06": -2.5, "PBEsol": -2.47}, {"member": "bare Si₀.₅Ge₀.₅(100), with buckled dimers (p(2×2))", "note": "2p3/2 of Cl, bonded to Si of the surface; counted from free Si2Cl6's Cl bonded to Si; its sort is unchecked against measurements", "r²SCAN": -2.53, "HSE06": -2.61, "PBEsol": -2.58}, {"member": "bare Ge(100), with buckled dimers (p(2×2))", "note": "2p3/2 of Cl, bonded to Ge of the surface; counted from free Si2Cl6's Cl bonded to Si; its sort is unchecked against measurements", "r²SCAN": -3.35, "HSE06": -3.41, "PBEsol": -3.35}], "agreement": {"margin": 0.1, "all methods": {"on_each_member's_sign": {"agree": 3, "disagree": 0}, "on_each_pair's_order": {"agree": 2, "disagree": 0, "too_close_to_tell": 1}}, "HSE06 against r²SCAN": {"on_each_member's_sign": {"agree": 3, "disagree": 0}, "on_each_pair's_order": {"agree": 2, "disagree": 0, "too_close_to_tell": 1}, "mean_difference": -0.07, "mean_absolute_difference_as_percent_of_the_mean_size": 2.5, "mean_absolute_difference_in_changes_between_members_as_percent_of_their_mean_size": 2.2}, "PBEsol against r²SCAN": {"on_each_member's_sign": {"agree": 3, "disagree": 0}, "on_each_pair's_order": {"agree": 2, "disagree": 0, "too_close_to_tell": 1}, "mean_difference": -0.03, "mean_absolute_difference_as_percent_of_the_mean_size": 1.1, "mean_absolute_difference_in_changes_between_members_as_percent_of_their_mean_size": 5.4}}}, {"quantity": "shift from the substrate's own line, of a surface atom that the species has changed, in eV", "methods_and_checks": ["Plane-wave PAW DFT in VASP 6.6.1, as the difference of total energies with and without a core hole, corrected on a surface for the hole's periodic images. Each functional takes the same structure, which r²SCAN+rVV10 in our DFT code relaxed, mostly from a learned potential's proposal. Each element's binding energies are tied to one measured line, so the functionals' agreement on their size shows little, and it's their changes between members that test them. The runs have a frozen core, and on our test molecules r²SCAN's 2p shifts of Al, Si, P and S were on average 6 to 7% larger than all-electron PySCF's, by up to 0.6 eV, and some metals' were off by as large a share or more. A small shift whose initial- and final-state parts nearly cancel can be off by a larger one. A member with unlike atoms of an element gives the sort that its note names. Unless the quantity names an element, that atom can be of another element from one member to the next, as the one that binds comes first. Outside metals each face has its own zero, its vacuum level, so a change of binding energy between faces includes that of their potentials, and spectra wouldn't show it as it stands. Members can differ in their site and coverage, and their own records have the known errors."], "members": [{"member": "bare Si(100), with buckled dimers (p(2×2))", "note": "2p3/2 of surface Si bonded to 3 Si, and to Cl of the species; its sort is unchecked against measurements", "r²SCAN": 0.89, "HSE06": 0.91, "PBEsol": 0.8}, {"member": "bare Si₀.₅Ge₀.₅(100), with buckled dimers (p(2×2))", "note": "2p3/2 of surface Si bonded to Si and 2 Ge, and to Cl of the species; its sort is unchecked against measurements", "r²SCAN": 0.85, "HSE06": 0.88, "PBEsol": 0.76}, {"member": "bare Ge(100), with buckled dimers (p(2×2))", "note": "3d5/2 of surface Ge bonded to 3 Ge, and to Cl of the species; its sort is unchecked against measurements", "r²SCAN": 0.52, "HSE06": 0.56, "PBEsol": 0.46}], "agreement": {"margin": 0.1, "all methods": {"on_each_member's_sign": {"agree": 3, "disagree": 0}, "on_each_pair's_order": {"agree": 2, "disagree": 0, "too_close_to_tell": 1}}, "HSE06 against r²SCAN": {"on_each_member's_sign": {"agree": 3, "disagree": 0}, "on_each_pair's_order": {"agree": 2, "disagree": 0, "too_close_to_tell": 1}, "mean_difference": 0.03, "mean_absolute_difference_as_percent_of_the_mean_size": 4.0, "mean_absolute_difference_in_changes_between_members_as_percent_of_their_mean_size": 5.4}, "PBEsol against r²SCAN": {"on_each_member's_sign": {"agree": 3, "disagree": 0}, "on_each_pair's_order": {"agree": 2, "disagree": 0, "too_close_to_tell": 1}, "mean_difference": -0.08, "mean_absolute_difference_as_percent_of_the_mean_size": 10.6, "mean_absolute_difference_in_changes_between_members_as_percent_of_their_mean_size": 8.1}}}]}